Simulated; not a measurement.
{"formula": "K7LiSi8", "space_group": "Pa-3", "property": "refractive index and optical absorption", "method": {"name": "r²SCAN by independent particles, moved to HSE06's gap, without excitons, local fields, phonons or spin–orbit coupling", "program": "dft", "known_error": "In our tests on 54 crystals with direct gaps over 1.2 eV, it missed the refractive index measured below the gap by 3% on average, while Abbe numbers were about a quarter too high, and absorption near the edge was often only half the measured."}, "notes": ["The onsets share the error of HSE06's gap. In our tests on 150 semiconductors to which it gave 1 to 4 eV, HSE06 missed the measured gap by 0.3 eV on average, and was up to about 1 eV too narrow in ionic ones.", "Coordinates of k are in the reciprocal axes of the conventional cell.", "The remaining notes are on the crystal's structure and ground state.", "The gap in r²SCAN is typically 20 to 30% too narrow, by our tests."], "caution": "Some of these results are doubtful; see the notes after them.", "values": {"refractive_index_at_long_wavelengths": 2.58, "electronic_permittivity": 6.67, "refractive_index_at_589_nm": 3.09, "abbe_number": null, "onset_of_direct_absorption_at_1_per_μm_eV": 2.36, "onset_above_band_gap_eV": 0.05, "onset_of_direct_absorption_at_10_per_μm_eV": 2.45, "direct_absorption_at_589_nm_per_μm": 0, "efficiency_of_an_ideal_solar_cell_0.5_μm_thick_by_direct_absorption_percent": 14.9}, "structure": {"cell": {"a": 12.494}, "sites": [["K", "4a", 0, 0, 0], ["K", "24d", 0.0432, 0.226, 0.3107], ["Li", "4b", 0.5, 0.5, 0.5], ["Si", "8c", 0.3043, 0.3043, 0.3043], ["Si", "24d", 0.0534, 0.6983, 0.9318]], "relaxed_in": "r²SCAN", "starting_structure": "a calculated one from the Materials Project"}, "ground_state": {"method": "r²SCAN", "program": "dft", "energy_above_hull_meV_per_atom": 0, "magnetic_order": "none"}, "notes_on_the_results": {"notes": ["Every transition is moved up by 0.24 eV, which makes the least direct gap 2.36 eV, as in HSE06. The band gap in HSE06 is 2.30 eV, and without phonons nothing is absorbed between the two.", "The transition across r²SCAN's least direct gap, at a point near k = (0.29, 0.28, 0.26), is weak: its Kane energy 2|p|²/m is 0.18 eV, as a mean over polarisations. That is summed over the 2 transitions within about 0.03 eV of the lowest. The first transition at that point whose mean Kane energy is 1 eV or more lies 0.51 eV higher. But absorption is strong just above that gap, so the transition across the least direct gap doesn't describe the edge.", "Up to 9 eV, the mean ε₂, smoothed by 0.1 eV, has peaks of 14 at 3.2 eV and 13 at 3.9 eV.", "The index rises by 0.4157 from 656 to 486 nm, for an Abbe number of 5.0, which doesn't count, since the crystal absorbs at or near those wavelengths.", "Sunlight (AM1.5G) offers 9.0 mA/cm² above the band gap of 2.30 eV, of which a film 500 nm thick on a mirror, with no reflection at its front, absorbs 8.1 by direct transitions. With only the radiative loss of a perfect absorber with that gap, a film's efficiency would be 14.9%."]}, "run_times": {"this_property": ["HSE06 single point with band energies (64 atoms, 4 k-points, bands at 5 k-points): 65 s on 32 vCPUs (AMD EPYC).", "r²SCAN single point with independent-particle optics (64 atoms, 3×3×3 k-mesh, 534 bands, k·p interpolation between the k-points): 70 s on 16 vCPUs (AMD EPYC).", "r²SCAN single point with independent-particle optics (64 atoms, 3×3×3 k-mesh, 1 k-point for the optics, 119 empty bands): 47 s on 16 vCPUs (AMD EPYC).", "Together these used 66 vCPU-minutes."]}}